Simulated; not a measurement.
{"formula": "ScTaAl2", "space_group": "P4/mmm", "property": "a calculation that gave no result", "of": {"calculation": "magnetocrystalline anisotropy", "settings": {"functional": "r2SCAN", "self-consistent": false}}, "method": {"name": "magnetocrystalline anisotropy, for the crystal as relaxed in r²SCAN", "program": "dft"}, "notes": ["The remaining notes are on the crystal's structure and ground state.", "r²SCAN can give a metal moments that are too large, or that the real one lacks, and can choose the wrong order."], "caution": "The crystal's structure or ground state is in some doubt; see the notes after the results.", "structure": {"cell": {"a": 2.889, "c": 8.499}, "sites": [["Sc", "1a", 0, 0, 0], ["Ta", "1b", 0, 0, 0.5], ["Al", "2h", 0.5, 0.5, 0.2618]], "relaxed_in": "r²SCAN", "starting_structure": "a calculated one from the Alexandria database"}, "ground_state": {"method": "r²SCAN", "program": "dft", "energy_above_hull_meV_per_atom": 73, "magnetic_order": "antiferromagnetic", "kind_of_order_is_decided_in_this_method": false}, "notes_on_the_results": {"notes": ["The anisotropy is not settled, since the spins' response to spin–orbit coupling could not be solved.", "The remaining notes are on the crystal's structure and ground state.", "The magnetic order is undecided, since the lowest states are too close to rank with confidence."]}, "run_times": {"this_calculation": ["r²SCAN single point with force-theorem magnetic anisotropy, stopped by an error (8 atoms, 507 k-points, spin-polarised): 12 s on 16 vCPUs (AMD EPYC)."]}}